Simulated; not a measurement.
{"formula": "La3(BO3)S3", "space_group": "P-1", "property": "Seebeck coefficient against doping and temperature", "of": {"carriers": "electrons"}, "method": {"name": "Boltzmann equation at a constant relaxation time, on r²SCAN's bands with spin–orbit coupling", "program": "The DFT code and BoltzTraP2 26.3.1", "known_error": "In our only tests with gaps over 1 eV in r²SCAN, on three oxides and TiCoSb, whose gaps reach 2.2 eV, it fell short of all 14 measured coefficients, typically by a third. Our checks add no k-points between the lines that a note describes, so a value can occasionally be off by several times what they show, above all where many bands cross near an edge, as in a supercell."}, "notes": ["Each mass is that of one parabolic band with as many electrons and the same conductivity or Seebeck coefficient.", "While one sign of carrier conducts, the coefficient depends on how the relaxation time changes with energy, and not on its length. The second set of values has scattering in proportion to the density of states, which in doped crystals missed measurements by more, nearly always falling short, and sometimes had the wrong sign.", "The highest power factor is sought among the dopings of 10¹⁷ to 10²¹ per cm³ that give the coefficient the carriers' own sign, and leave the Fermi level within 0.5 eV of the gap.", "Doping only moves the Fermi level in the static crystal's bands, which is crude at 10²¹ per cm³. Phonon drag and polarons are left out, and whether the crystal can be so doped or so heated isn't calculated.", "The remaining notes are on the crystal's structure and ground state.", "The gap in r²SCAN is typically 20 to 30% too narrow, by our tests."], "caution": "Some of these results are doubtful; see the notes after them.", "values": {"net_doping_per_cm3": [1e+18, 1e+19, 1e+20, 1e+21], "seebeck_coefficient_microvolt_per_K": {"300 K": [-502, -304, -112, -14], "600 K": [-562, -364, -167, -31], "900 K": [-598, -399, -202, -46]}, "seebeck_coefficient_with_scattering_by_density_of_states_microvolt_per_K": {"300 K": [-493, -296, -108, 2], "600 K": [-555, -357, -160, 4], "900 K": [-587, -389, -191, -1]}, "seebeck_coefficient_by_axis_microvolt_per_K": {"best conducting": {"300 K": [-502, -304, -112, -14], "600 K": [-562, -364, -167, -30], "900 K": [-597, -399, -201, -42]}, "second": {"300 K": [-502, -304, -112, -14], "600 K": [-563, -364, -168, -32], "900 K": [-598, -400, -203, -50]}, "third": {"300 K": [-436, -240, -68, -24], "600 K": [-514, -317, -134, -57], "900 K": [-566, -369, -182, -87]}}, "conductivity_over_relaxation_time_1e18_per_ohm_m_s": {"300 K": [0.037, 0.37, 3.6, 28], "600 K": [0.036, 0.36, 3.5, 27], "900 K": [0.034, 0.34, 3.4, 26]}, "conductivity_over_relaxation_time_by_axis_1e18_per_ohm_m_s": {"best conducting": {"300 K": [0.059, 0.59, 5.9, 44], "600 K": [0.058, 0.58, 5.7, 44], "900 K": [0.056, 0.56, 5.5, 42]}, "second": {"300 K": [0.05, 0.5, 5.0, 38], "600 K": [0.049, 0.49, 4.8, 38], "900 K": [0.047, 0.47, 4.7, 37]}, "third": {"300 K": [0.00066, 0.0062, 0.036, 0.23], "600 K": [0.00041, 0.0039, 0.031, 0.24], "900 K": [0.00032, 0.0032, 0.028, 0.24]}}, "undoped_seebeck_coefficient_microvolt_per_K": {"900 K": -595}, "undoped_seebeck_coefficient_with_scattering_by_density_of_states_microvolt_per_K": {"900 K": -983}, "undoped_seebeck_coefficient_by_axis_microvolt_per_K": {"best conducting": {"900 K": -597}, "second": {"900 K": -998}, "third": {"900 K": 1145}}, "undoped_conductivity_over_relaxation_time_1e18_per_ohm_m_s": {"900 K": 2.8e-05}, "undoped_conductivity_over_relaxation_time_by_axis_1e18_per_ohm_m_s": {"best conducting": {"900 K": 3.8e-05}, "second": {"900 K": 3.6e-05}, "third": {"900 K": 8.4e-06}}, "undoped_carriers_of_each_sign_per_cm3": {"900 K": 600000000000000.0}, "fermi_level_above_the_conduction_band_bottom_eV": {"300 K": [-0.09, -0.03, 0.06, 0.48], "600 K": [-0.23, -0.11, 0.04, 0.47], "900 K": [-0.38, -0.2, 0.01, 0.45]}, "conductivity_mass_in_electron_masses": {"300 K": [0.77, 0.77, 0.78, 1.0], "600 K": [0.79, 0.79, 0.8, 1.0], "900 K": [0.82, 0.82, 0.83, 1.1]}, "seebeck_mass_in_electron_masses": {"300 K": [1.1, 1.0, 0.89, 0.47], "600 K": [0.85, 0.85, 0.77, 0.52], "900 K": [0.75, 0.74, 0.7, 0.52]}, "highest_power_factor_over_relaxation_time_1e10_W_per_m_K2_s": {"300 K": 5.1, "600 K": 9.8, "900 K": 14}, "doping_at_that_power_factor_per_cm3": {"300 K": 5e+19, "600 K": 1e+20, "900 K": 1e+20}, "seebeck_coefficient_at_that_power_factor_microvolt_per_K": {"300 K": -167, "600 K": -170, "900 K": -173}, "gap_of_these_bands_eV": 1.98}, "structure": {"cell": {"a": 4.195, "b": 7.921, "c": 11.562, "alpha": 90.95, "beta": 91.5, "gamma": 90.68}, "sites": [["La", "2i", 0.2257, 0.2451, 0.0062], ["La", "2i", 0.2286, 0.6304, 0.6747], ["La", "2i", 0.268, 0.1387, 0.6471], ["B", "2i", 0.3913, 0.5578, 0.1508], ["O", "2i", 0.2653, 0.6209, 0.0496], ["O", "2i", 0.2832, 0.4056, 0.1918], ["O", "2i", 0.3349, 0.3671, 0.8019], ["S", "2i", 0.2323, 0.6289, 0.4161], ["S", "2i", 0.254, 0.9378, 0.8621], ["S", "2i", 0.2528, 0.1154, 0.3939]], "relaxed_in": "r²SCAN", "starting_structure": "a guess, made by putting other elements into another crystal's structure, and relaxing or resizing it with learned potentials"}, "ground_state": {"method": "r²SCAN", "program": "dft", "energy_above_hull_meV_per_atom": 0, "magnetic_order": "none"}, "notes_on_the_results": {"notes": ["The bands have a gap of 1.98 eV, against a gap of 1.99 eV without spin–orbit coupling. r²SCAN puts empty f bands too low and filled ones too high, so these results would be unreliable if the narrow f bands of La lay near a band edge, which this calculation doesn't tell.", "Within 0.3 eV of their bottom, the conduction bands have minima at the zone-boundary point k = (0, 0, 0.5) (one valley). Here k is in the reciprocal axes of the conventional cell. Valleys with a barrier of under 15 meV between them count as one. Where two bands cross, the interpolation can make the crossing look like a valley.", "The sums count the calculated bands' states within 1.2 eV of the band edges, with BoltzTraP2's limit on the Fermi function's argument (fd._FD_XMAX) set to 60. For the second set, our script finds the mean squared velocity at each energy in bins of 0.005 meV, on up to eight randomly shifted k-meshes.", "BoltzTraP2 interpolated the bands from 518 k-points that symmetry leaves distinct, and misses further points near the edges by about 1 meV. The crystal's lattice planes lie up to 11.6 Å apart, so each k-point near a band edge was put on a line of 12 across the zone, at right angles to those planes. As a check, the sums were repeated with lines of half as many, and with a Fourier series that is smoother from one line to the next, each time with other random shifts. That changes the given tables of Seebeck coefficients and conductivities by 1% or less, with a coefficient's size taken as at least 86 μV/K and at most 500.", "The undoped values hang on the gap, and the coefficient above all on the assumption that electrons and holes have the same relaxation time. At 900 K they hold only for a perfect crystal, since a real one's defects can outnumber so few carriers. At 300 and 600 K so few carriers cross the gap that they aren't given.", "The values without an axis are for grains of all orientations side by side. In so low a symmetry the axes are the conductivity's principal ones, which are found anew at each doping and temperature. It can conduct under 5% as well along the third as it does at best, so the coefficient there is of little use."]}, "run_times": {"this_property": ["r²SCAN+SOC single point with band energies, 3 runs (20 atoms, 24 k-points): from 46 s (bands at 55 k-points) to 95 s (bands at 132 k-points) on 16 vCPUs (AMD EPYC), summing to 3.8 min.", "r²SCAN+SOC single point with band energies, 2 runs (20 atoms, 24 k-points, bands at 132 k-points): 4.0 to 5.7 min each on 16 vCPUs (Intel Xeon).", "BoltzTraP2, band interpolation and Boltzmann transport, 3 runs (20 atoms, 12 bands): from 14 s (317 irreducible k-points) to 20 s (518 irreducible k-points) on 4 vCPUs (AMD EPYC), summing to 50 s.", "BoltzTraP2, band interpolation and search for valleys (20 atoms, 12 bands, 260 irreducible k-points): 3 s on 4 vCPUs (Intel Xeon).", "Together these used 3.6 vCPU-hours."]}}